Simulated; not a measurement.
{"formula": "PbZrSiO5", "space_group": "C2/c", "property": "relaxed structure and formation energy", "method": {"name": "r²SCAN", "program": "dft", "known_error": "On oxides and halides in our tests, it missed measured formation enthalpies by 0.07 eV per atom and volumes by 1% on average. Its competing phases and elements may have used any of our builds. Put on one zero, their energies agreed within 0.13 meV per atom in nine of ten, but about one magnetic run in fifty ended in another state."}, "notes": ["A learned potential took the relaxation's first steps, and DFT finished it. No distortion of lower symmetry was looked for, except any that an order of spins or orbitals brings, so the crystal may be unstable against one.", "The values with spin–orbit coupling rest on a further run, with no atom moved. All the others leave it out. In our tests on four compounds of Pb, formation energies lay 0.12 eV per atom below measured enthalpies on average without the coupling, and 0.03 below with it.", "The hull is built from a list of measured and predicted phases of these elements, in the same method. Most of those were relaxed by a learned potential and then loosely by DFT, which in a few left the potential's cell as it was.", "In our tests the cohesive energies of 22 transition metals missed by 0.4 eV per atom on average, and a compound carries its elements' errors in proportion.", "Without spin–orbit coupling, which lowers free atoms of Tl, Pb, Bi and Po, the cohesive energy is too high.", "A label such as O1 counts that element's sites, in the structure's order.", "The formation energy is relative to fcc Pb, ω-Zr (lower in r²SCAN than its usual form), diamond Si and O₂ molecules.", "Our list of phases has no other structure of this formula, so none was compared.", "The gap in r²SCAN is typically 20 to 30% too narrow, by our tests.", "With spin–orbit coupling a gap in r²SCAN is usually too narrow, so it needn't be nearer the real one than the gap without."], "values": {"formation_energy_eV_per_atom": -2.847, "energy_above_hull_meV_per_atom": 37, "cohesive_energy_eV_per_atom": 6.27, "band_gap_eV": 3.91, "gap_is_direct": false, "least_direct_gap_eV": 4.08, "density_g_per_cm3": 6.12, "volume_Å3_per_atom": 13.78, "magnetic_order": "none", "formation_energy_with_spin_orbit_eV_per_atom": -2.805, "band_gap_with_spin_orbit_eV": 3.55, "least_direct_gap_with_spin_orbit_eV": 3.7, "dimensions_of_bonding": 3, "is_polar": false, "nearest_neighbours_Å": {"Si–O": 1.64, "Zr–O": 2.01, "Pb–O": 2.31}, "neighbours": {"Pb": "7 O (1 at 2.31 and 6 at 2.61 to 2.83 Å)", "Zr": "6 O (2 at 2.01, 2 at 2.12 and 2 at 2.16 Å) [ZrO₆ octahedron, angles 85 to 95°]", "Si": "4 O (2 at 1.64 and 2 at 1.66 Å) [SiO₄ tetrahedron]", "O1": "2 Zr at 2.01 Å (138° apart) and 1 Pb at 2.31 Å", "O2": "1 Si at 1.66 Å, 1 Zr at 2.16 Å (Si–O–Zr 131°) and 2 Pb at 2.61 and 2.83 Å", "O3": "1 Si at 1.64 Å, 1 Zr at 2.12 Å (Si–O–Zr 148°) and 1 Pb at 2.68 Å"}, "shortest_distances_of_other_pairs_Å": {"Pb–Si": 3.3, "Zr–Si": 3.49, "Pb–Zr": 3.57, "Zr–Zr": 3.76}, "lowest_mixture_of_other_formulas": [{"formula": "PbSiO3", "space_group": "P2/c", "share_of_atoms": 0.625, "formation_energy_eV_per_atom": -2.371, "structure_is_from": "the Materials Project"}, {"formula": "ZrO2", "space_group": "P2_1/c", "share_of_atoms": 0.375, "formation_energy_eV_per_atom": -3.742, "structure_is_from": "the Materials Project"}], "energy_above_that_mixture_meV_per_atom": 37}, "structure": {"cell": {"a": 6.938, "b": 9.264, "c": 7.525, "beta": 114.3}, "sites": [["Pb", "4e", 0, 0.3271, 0.25], ["Zr", "4a", 0, 0, 0], ["Si", "4e", 0, 0.6833, 0.25], ["O", "4e", 0, 0.0774, 0.25], ["O", "8f", 0.093, 0.2125, 0.6244], ["O", "8f", 0.1852, 0.4215, 0.9005]], "relaxed_in": "r²SCAN", "before_relaxation": {"source": "a calculated one from the Alexandria database", "space_group": "C2/c", "cell": {"a": 7.044, "b": 9.332, "c": 7.649, "beta": 114.55}, "sites": [["Pb", "4e", 0, 0.327, 0.25], ["Zr", "4a", 0, 0, 0], ["Si", "4e", 0, 0.6823, 0.25], ["O", "4e", 0, 0.0764, 0.25], ["O", "8f", 0.0911, 0.2136, 0.6241], ["O", "8f", 0.1849, 0.4236, 0.8982]]}}, "notes_on_the_results": {"notes": ["Through its 7 O, Pb shares edges with 2 Pb, 4 Zr and 1 Si, and corners with 4 Si. Through its 6 O, Zr shares edges with 4 Pb, and corners with 2 Zr (Zr–O–Zr 138°) and 4 Si. Through its 4 O, Si shares an edge with 1 Pb, and corners with 4 Pb and 4 Zr.", "No moments survive from a start with parallel spins.", "The band gap is indirect, from Γ to a point near k = (0.39, 0.32, −0.47). The least direct gap lies at a point near k = (0.29, 0, −0.33). Here k is in the reciprocal axes of the conventional cell."]}, "run_times": {"relaxation_and_ground_state": ["The learned potential PET-MAD, first guess at the structure, which DFT may not use (16 atoms): 20 s on 4 vCPUs (AMD EPYC).", "r²SCAN single point, 2 runs (16 atoms): 14 s (30 k-points) and 20 s (45 k-points, spin-polarised) on 4 vCPUs (Intel Xeon).", "r²SCAN single point (16 atoms, 175 k-points): 12 s on 16 vCPUs (Intel Xeon).", "r²SCAN relaxation (16 atoms, 45 k-points, 4 steps): 6 s on 16 vCPUs (Intel Xeon).", "r²SCAN single point with band energies (16 atoms, 45 k-points, bands at 119 k-points): 8 s on 16 vCPUs (Intel Xeon).", "r²SCAN single point with band energies, 2 runs (16 atoms, 45 k-points): 14 s (bands at 17 k-points) and 16 s (bands at 41 k-points) on 4 vCPUs (Intel Xeon).", "r²SCAN+SOC single point with band energies, 2 runs (16 atoms, 30 k-points): 6 s (bands at 13 k-points) and 30 s (with a search for the band edges over many further k-points) on 16 vCPUs.", "Together these used 22 vCPU-minutes."]}}